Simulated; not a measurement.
{"formula": "Y6AuTe3Se2", "space_group": "C2/m", "property": "orbital make-up of the electronic states", "method": {"name": "r²SCAN+rVV10, with Löwdin's projections of the states", "program": "our DFT code", "known_error": "In our tests on 61 crystals, our DFT code and VASP agreed within 0.05 eV on a centre and 1 point on a share nine times in ten, but another choice of orbitals often changes a share by 10 to 60% of itself, and typically moves a centre by 0.1 eV, or by 0.3 for an early metal's d and 0.7 for a metal's p."}, "notes": ["Our DFT code projects the states on free atoms' orbitals, made orthogonal by Löwdin's method, and our own script averages over energy, so counts and shares are approximate.", "A shell's centre is the mean energy of the middle 80% of its filled states, over all its element's atoms, and its marks are the means around their 10% and 90% points. Its count includes its share of the bonds, so a formally empty shell has one too.", "Energies are from the Fermi level, and states are counted down to −12 eV, or −17 for Y 4d, Te 5s, Te 5p and Se 4p. A shell may have gaps between its marks, so its centre is a mean and needn't be a level. Weight in a distant band can pull a mark far out, and the centre too.", "Densities of states are of both spins, and are converged to about 5%, except beside narrow peaks and in dips. Those at the Fermi level are averaged over about 0.1 eV, so beside a steep edge they take in its tail.", "The rest of the states lies in shells that aren't named, such as most elements' outer s, or in no orbital, as between the atoms. Most metals' empty p shells aren't projected on, so their neighbours' counts and shares take in part of that weight.", "The d shell of Y is wide enough to take in part of the neighbours' states, so its weight in the filled states and at the Fermi level can be too high.", "These states are calculated without spin–orbit coupling, which would split Au 5d, Se 4p and Te 5p."], "structure": {"cell": {"a": 7.313, "b": 12.62, "c": 7.405, "beta": 108.98}, "sites": [["Y", "4i", 0.2477, 0, 0.7732], ["Y", "8j", 0.2358, 0.1619, 0.2233], ["Au", "2a", 0, 0, 0], ["Te", "2d", 0, 0.5, 0.5], ["Te", "4h", 0, 0.1718, 0.5], ["Se", "4g", 0, 0.3347, 0]], "relaxed_in": "r²SCAN+rVV10", "starting_structure": "a calculated one from the Alexandria database"}, "values": {"filled_shells": {"Y 4d": {"electrons_per_atom": 2.2, "centre_eV": -3.1, "lower_mark_eV": null, "upper_mark_eV": -0.4}, "Au 5d": {"electrons_per_atom": 9.4, "centre_eV": -5.4, "lower_mark_eV": -5.6, "upper_mark_eV": -4.8}, "Te 5s": {"electrons_per_atom": 1.6, "centre_eV": -12.65, "lower_mark_eV": -12.9, "upper_mark_eV": -12.2}, "Te 5p": {"electrons_per_atom": 4.6, "centre_eV": -4.25, "lower_mark_eV": -5.7, "upper_mark_eV": -3.2}, "Se 4p": {"electrons_per_atom": 4.6, "centre_eV": -4.96, "lower_mark_eV": -6.0, "upper_mark_eV": -3.9}}, "states_at_the_fermi_level_per_eV_per_atom": 0.3, "mean_states_per_eV_per_atom_in_ranges_from_the_fermi_level": {"−1.5 to 0 eV": 0.39, "−0.3 to 0 eV": 0.32, "0 to 0.3 eV": 0.34, "0 to 1.5 eV": 0.58}, "shares_at_the_fermi_level_percent": {"Y 4d": 77, "Te 5p": 6, "Se 4p": 2, "Au 5d": 2, "the rest": 12}, "states_at_the_fermi_level_per_eV_per_atom_of_its_element": {"Y 4d": 0.47, "Au 5d": 0.076, "Te 5s": 0.005, "Te 5p": 0.072, "Se 4p": 0.045}}, "ground_state": {"method": "r²SCAN+rVV10", "program": "our DFT code", "energy_above_hull_meV_per_atom": 0, "magnetic_order": "none"}, "notes_on_the_results": {"notes": ["Part of Y 4d lies far down, among the s bands, which pull its lower mark down to −8.4 eV, so that isn't given as a value.", "Within 1.5 eV of the Fermi level the density of states, per eV and atom and averaged over about 0.1 eV, is highest (0.97) at +1.40 eV. Unaveraged, it is under 0.002, as in a gap or a very light band, from about −2.78 to −1.18 eV."]}, "run_times": {"this_property": ["Our DFT code, r²SCAN+rVV10 single point with density of states (12 atoms, 180 k-points, 1,210-point k-mesh for the density of states): 69 s on 16 vCPUs (AMD EPYC)."]}}